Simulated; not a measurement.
{"formula": "Ti3Ir", "space_group": "Pm-3n", "property": "Bader charges", "method": {"name": "r²SCAN, with Bader's analysis of the density", "program": "our DFT code", "known_error": "In our tests on over 100 crystals, our DFT code's and VASP's mean charges of an element differed by 0.01 e in the median, and by about 0.3 e at most, in perchlorates, where our DFT code's match a calculation with all the electrons."}, "notes": ["A Bader charge is not an oxidation state: in a salt it's usually smaller, and in an alloy it also counts how the atoms share the space.", "Our own script averages the atoms' charges, and gives any maximum of the density on a bond between two like atoms of a non-metal or metalloid to those atoms.", "Electrons between the atoms, as in an electride, count as an atom's unless the density has a maximum there.", "The values leave out spin–orbit coupling."], "caution": "The crystal's structure or ground state is in some doubt; see the notes after the results.", "values": {"mean_charges_e": {"Ti": 0.98, "Ir": -2.94}, "mean_basin_volumes_Å3": {"Ti": 11.5, "Ir": 28.0}}, "structure": {"cell": {"a": 5.004}, "sites": [["Ti", "6c", 0.25, 0, 0.5], ["Ir", "2a", 0, 0, 0]], "relaxed_in": "r²SCAN", "starting_structure": "a measured one from the Crystallography Open Database"}, "ground_state": {"method": "r²SCAN", "program": "our DFT code", "energy_above_hull_meV_per_atom": 0, "magnetic_order": "ferrimagnetic", "kind_of_order_is_decided_in_this_method": false}, "notes_on_the_results": {"notes": ["The remaining notes are on the crystal's structure and ground state.", "The magnetic order is undecided, since the lowest states are too close to rank with confidence. DFT often gives a metal weak moments that the real one lacks, so this one's may not be real."]}, "run_times": {"this_property": ["Our DFT code, r²SCAN single point with Bader charges (8 atoms, 686 k-points, spin-polarised): 31 s on 4 vCPUs (AMD EPYC)."]}}